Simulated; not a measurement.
{"formula": "NiCuSn4", "space_group": "P4/mmm", "property": "orbital make-up of the electronic states", "method": {"name": "r²SCAN, with Löwdin's projections of the states", "program": "our DFT code", "known_error": "In our tests on 61 crystals, our DFT code and VASP agreed within 0.05 eV on a centre and 1 point on a share nine times in ten, but another choice of orbitals often changes a share by 10 to 60% of itself, and typically moves a centre by 0.1 eV, or by 0.3 for an early metal's d and 0.7 for a metal's p."}, "notes": ["Our DFT code projects the states on free atoms' orbitals, made orthogonal by Löwdin's method, and our own script averages over energy, so counts and shares are approximate.", "A shell's centre is the mean energy of the middle 80% of its filled states, over all its element's atoms, and its marks are the means around their 10% and 90% points. Its count includes its share of the bonds, so a formally empty shell has one too.", "Energies are from the Fermi level, and states are counted down to −12 eV, or −17 for Sn 5s and Sn 5p. A shell may have gaps between its marks, so its centre is a mean and needn't be a level. Weight in a distant band can pull a mark far out, and the centre too.", "Densities of states are of both spins, and are converged to about 5%, except beside narrow peaks and in dips. Those at the Fermi level are averaged over about 0.1 eV, so beside a steep edge they take in its tail.", "The rest of the states lies in shells that aren't named, such as most elements' outer s, or in no orbital, as between the atoms. Most metals' empty p shells aren't projected on, so their neighbours' counts and shares take in part of that weight.", "These states are calculated without spin–orbit coupling, which would split Sn 5p.", "The remaining notes are on the crystal's structure and ground state.", "r²SCAN puts grey tin, the reference for Sn, about 0.1 eV per atom too far below white tin, the metal (against the real difference in Mehl et al., arXiv:2010.07168). So a metal's formation energy can be about 0.1 eV too high for each Sn atom, as our fit to measured intermetallics also finds, with a wide scatter. That changes its energy above the hull only where elemental Sn is a competing phase."], "structure": {"cell": {"a": 4.468, "c": 6.337}, "sites": [["Ni", "1a", 0, 0, 0], ["Cu", "1d", 0.5, 0.5, 0.5], ["Sn", "4i", 0, 0.5, 0.2443]], "relaxed_in": "r²SCAN", "starting_structure": "a calculated one from the Alexandria database"}, "values": {"filled_shells": {"Ni 3d": {"electrons_per_atom": 8.9, "centre_eV": -2.15, "lower_mark_eV": -3.3, "upper_mark_eV": -1.2}, "Cu 3d": {"electrons_per_atom": 9.7, "centre_eV": -3.81, "lower_mark_eV": -4.6, "upper_mark_eV": -2.9}, "Sn 5s": {"electrons_per_atom": 1.5, "centre_eV": -7.48, "lower_mark_eV": -10.5, "upper_mark_eV": -2.0}, "Sn 5p": {"electrons_per_atom": 2.6, "centre_eV": -3.85, "lower_mark_eV": -8.4, "upper_mark_eV": -0.9}}, "states_at_the_fermi_level_per_eV_per_atom": 0.36, "mean_states_per_eV_per_atom_in_ranges_from_the_fermi_level": {"−1.5 to 0 eV": 0.44, "−0.3 to 0 eV": 0.37, "0 to 0.3 eV": 0.4, "0 to 1.5 eV": 0.37}, "shares_at_the_fermi_level_percent": {"Sn 5p": 48, "Ni 3d": 22, "Sn 5s": 20, "Cu 3d": 5, "the rest": 6}, "states_at_the_fermi_level_per_eV_per_atom_of_its_element": {"Ni 3d": 0.48, "Cu 3d": 0.099, "Sn 5s": 0.11, "Sn 5p": 0.26}}, "ground_state": {"method": "r²SCAN", "program": "our DFT code", "energy_above_hull_meV_per_atom": 69, "magnetic_order": "none"}, "notes_on_the_results": {"notes": ["Within 1.5 eV of the Fermi level the density of states, per eV and atom and averaged over about 0.1 eV, is highest (0.70) at the lower end of that range. Within 1.5 eV of the Fermi level it is lowest (0.17) at +1.30 eV."]}, "run_times": {"this_property": ["Our DFT code, r²SCAN single point with density of states (6 atoms, 384 k-points, 2,475-point k-mesh for the density of states): 39 s on 4 vCPUs (AMD EPYC)."]}}